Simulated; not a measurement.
{"formula": "LiOH", "space_group": "P4/nmm", "property": "relaxed structure and ground state", "method": {"name": "PBE", "program": "dft", "in_general": "The crystal is relaxed with density functional theory in a plane-wave PAW code, using PBE, a GGA functional, with spin. DFT starts from a learned potential's guess (PET-MAD or PET-OMat) where that lies near the starting structure, and from the starting structure too where the guess goes far. A few collinear magnetic orders are tried wherever a moment survives, and the relaxation keeps the starting symmetry unless such an order lowers it. All this is at 0 K, for perfectly ordered crystals, without zero-point energy, spin–orbit coupling, a Hubbard U or long-range dispersion forces."}, "structure": {"origin_choice": 2, "cell": {"a": 3.568, "c": 4.6}, "sites": [["Li", "2a", 0.75, 0.25, 0], ["O", "2c", 0.25, 0.25, 0.1834], ["H", "2c", 0.25, 0.25, 0.3938]], "relaxed_in": "PBE", "starting_structure": "a measured one from the Crystallography Open Database", "before_relaxation": {"space_group": "P4/nmm", "origin_choice": 2, "cell": {"a": 3.546, "c": 4.334}, "sites": [["Li", "2a", 0.75, 0.25, 0], ["O", "2c", 0.25, 0.25, 0.1941], ["H", "2c", 0.25, 0.25, 0.4072]]}}, "values": {"volume_Å3_per_atom": 9.76, "density_g_per_cm3": 1.36, "formation_energy_eV_per_atom": -1.557, "band_gap_eV": 3.98, "least_direct_gap_eV": 3.98, "magnetic_order": "none"}, "measured": ["Measured at an unlisted temperature: a = 3.546 Å and c = 4.334 Å (Wyckoff, Crystal Structures, volume 1, 1963; COD 9008958). The relaxed volume is 7.5% larger. In the measured cell, the relaxed fractional coordinates put every atom within 0.06 Å of its measured place."], "notes_on_the_results": {"notes": ["Relaxed LiOH: space group P4/nmm, 6 atoms in the primitive cell, 9.76 Å³ per atom, 1.36 g/cm³", "Neighbours: Li has 4 O at 1.97 Å [LiO₄, with angles of 101 and 129°]. O has 1 H at 0.97 Å and 4 Li at 1.97 Å. H has 1 O at 0.97 Å. The shortest Li–Li distance is 2.52 Å.", "The strongest bonds, judged by their lengths, form layers, and the shortest contact between those is H–H at 2.71 Å. Between atoms other than H it is O–O at 3.85 Å.", "Formation energy: −1.557 eV per atom, from bcc Li (space group Im-3m), O₂ molecules and H₂ molecules.", "Magnetism: no moments survive from a start with parallel spins.", "Band gap (PBE): 3.98 eV, direct, at Γ."]}, "run_times": {"this_calculation": ["PBE single point (6 atoms, 192 k-points, spin-polarised): 2 s on 4 vCPUs (AMD EPYC).", "PBE relaxation, 3 runs (6 atoms): from 2 s (150 k-points, 2 steps) to 14 s (192 k-points, 11 steps) on 4 vCPUs, summing to 19 s.", "PBE single point with band energies, 2 runs (6 atoms, 150 k-points): 2 s (bands at 100 k-points) and 2 s (bands at 3 k-points) on 4 vCPUs (AMD EPYC).", "Together these used 1.7 vCPU-minutes."]}}